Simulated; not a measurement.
{"formula": "NaNbOBr4", "space_group": "C2", "property": "spin–orbit splittings at the band edges", "method": {"name": "r²SCAN with spin–orbit coupling", "program": "dft", "known_error": "In our tests on 11 semiconductors with no atom heavier than tellurium, r²SCAN's split-off energies were typically 5% under the measured ones (in Carrier and Wei, arXiv:cond-mat/0403409), while its gaps are usually too narrow, and its spin splittings have had only one test against measurement (Sakano et al., arXiv:1205.3005)."}, "notes": ["The bands, and so the gap, were made self-consistent with spin–orbit coupling, with no atom moved.", "Coordinates of k are in the reciprocal axes of the conventional cell.", "The remaining notes are on the crystal's structure and ground state.", "The gap of a halide in r²SCAN+rVV10 is typically 25 to 35% too narrow, by our tests."], "values": {"r²SCAN_gap_without_the_coupling_eV": 1.88, "r²SCAN_gap_with_the_coupling_eV": 1.86, "valence_top_at": "near k = (0.05, 0.53, 0)", "conduction_bottom_at": "near k = (0.46, 0, 0.02)", "valence_spin_splitting_meV": 3, "conduction_spin_splitting_meV": 16}, "structure": {"cell": {"a": 13.298, "b": 3.926, "c": 7.221, "beta": 106.86}, "sites": [["Na", "2a", 0, 0, 0], ["Nb", "2b", 0, 0.4455, 0.5], ["O", "2b", 0, 0.9939, 0.5], ["Br", "4c", 0.1362, 0.5049, 0.3142], ["Br", "4c", 0.1437, 0.5073, 0.8199]], "relaxed_in": "r²SCAN+rVV10", "starting_structure": "a calculated one from the Open Quantum Materials Database"}, "ground_state": {"method": "r²SCAN+rVV10", "program": "dft", "energy_above_hull_meV_per_atom": 23, "magnetic_order": "none"}, "notes_on_the_results": {"notes": ["Without the coupling, neither edge is a threefold level that lies clear of the other bands, so no split-off energy is given.", "Spins at the valence edge: the band's two branches lie 3.0 meV apart. The edge is a valley away from the k-points at which time reversal makes them meet, so it has no linear coefficient.", "Spins at the conduction edge: the band's two branches lie 16 meV apart, with their spins along [1 0 −3]. The edge is a valley away from the k-points at which time reversal makes them meet, so it has no linear coefficient. Of such points the band comes nearest to the edge at Γ, 3.8 meV higher, near which its branches part by 2αk, with α of 0.06 eV Å roughly along [1 0 2], under 0.05 roughly along [1 0 −2], and next to nothing at right angles to both."]}, "run_times": {"this_property": ["r²SCAN single point, 2 runs (7 atoms): 12 s (60 k-points) and 27 s (225 k-points) on 4 vCPUs (Intel Xeon).", "r²SCAN single point with band energies, 3 runs (7 atoms, 60 k-points): from 13 s (bands at 11 k-points) to 26 s (bands at 87 k-points) on 4 vCPUs (Intel Xeon), summing to 57 s.", "r²SCAN+SOC single point with band energies (7 atoms, 60 k-points, with a search for the band edges over many further k-points): 39 s on 16 vCPUs (Intel Xeon).", "Together these used 17 vCPU-minutes."]}}